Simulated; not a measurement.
{"material": "P6₃mc BeO(11-20) on Fm-3m HfN(100)", "what": "A dielectric film's permittivity, and the inverse capacitance of its ideal interface, calculated in r²SCAN+rVV10", "check_against_measurements": "The interface capacitance from this method failed its check against measurements, so it is only an ideal, abrupt interface's and shouldn't be taken for a real device's. On six measured capacitors it did worse than guessing, being about 60 m²/F too low for two of amorphous Al₂O₃, for which sapphire stood in, and from 7 too low to 9 too high for the others. The permittivities were far better than guessing, but also missed the bars that were set beforehand: the static one through a few crystals with soft modes, and the electronic one narrowly.", "cell": {"method": "Both lattices are from r²SCAN+rVV10 in VASP, and the electrode is strained to fit the film. This is the pair's smallest fit, whose faces needn't be those that would grow. The learned potential PET-MAD, with D3's dispersion, relaxed 32 placings and chose the endings and how the two lie. r²SCAN+rVV10 in our DFT code then relaxed the stack to 0.01 eV/Å, within any symmetry that it nearly had, and with the electrode's last 3 Å held where that potential left it. The DFT runs have no spin. It wasn't searched for unstable modes, and nothing tests whether the two would react.", "film": {"bulk_lattice_lengths_A": [2.689, 2.689, 4.366], "atoms": 64, "thickness_between_outer_atoms_A": 20.1, "plane_at_the_interface_before_relaxing": "2 Be and 2 O"}, "electrode": {"bulk_lattice_lengths_A": [4.514, 4.514, 4.514], "atoms": 20, "thickness_between_outer_atoms_A": 9.3, "plane_at_the_interface_before_relaxing": "2 Hf and 2 N", "strain_in_the_plane": "+3.2% and −3.3%"}, "shortest_distance_across": "1.85 Å, from the electrode's N to the film's Be"}, "definitions": "The permittivity is along the film's normal. For a film of thickness t, 1/C per area is t/(ε ε₀) plus this one interface's inverse capacitance, and a capacitor's other interface adds its own. t counts from where the film would begin if all its atoms had the density of its middle, and each Å by which that plane is moved into the film adds 11.29/ε m²/F. A negative value only means that the film acts thinner than t. The added oxide thickness is the same quantity in Å of SiO₂. The electrode's imperfect screening is included. A small part of that, the Fermi level's rise within its bands, was worked out from its levels outside the program. Here t counts from 1.09 Å above the electrode's highest atom. Our DFT code's own output counts t from the input's dielectric_boundary, midway between the two sides, and lacks that small part, so it prints another value.", "with_relaxed_ions": {"method": "r²SCAN+rVV10, on 6×6 k-points with 0.15 eV of Gaussian smearing. A charged sheet over the film draws in 3×10¹² electrons per cm², and the values come from a straight line through the potential's change in the film. The ions relax in its field, at 0 K, with the film free along its normal and in shear but clamped in its plane. Constant forces cancel those that the first relaxation left.", "program": "Our DFT code (PAW, 500 eV)", "known_error": "The permittivity was a median of 4% from measurements at room temperature, on 39 crystals, but four of the five measured above 30 came out 18 to 110% too high. The inverse capacitance failed its check, and in trials on about 40 stacks a thicker film, a tighter relaxation or an electrode's finer k-mesh moved it by up to 0.8 m²/F, but for one that then fell into another structure.", "errors_from_the_lines_bend_and_any_leak_alone": {"permittivity": 0.006, "inverse_capacitance_m2_per_F": 0.02}, "static_permittivity": 6.7, "inverse_interface_capacitance_m2_per_F": 0.5, "added_oxide_thickness_A": 0.2}, "with_frozen_ions": {"method": "r²SCAN+rVV10, on 6×6 k-points with 0.15 eV of Gaussian smearing. A charged sheet over the film draws in 3×10¹² electrons per cm², and the values come from a straight line through the potential's change in the film. The ions are frozen.", "program": "Our DFT code (PAW, 500 eV)", "known_error": "The permittivity was 5% too high on average, against 36 measured crystals. This inverse capacitance wasn't compared with measurements. A k-mesh twice as fine moved it by up to 0.3 m²/F on ten electrodes. VASP repeated it within 0.5 on five of the six stacks that had a value in both codes.", "errors_from_the_lines_bend_and_any_leak_alone": {"permittivity": 0.002, "inverse_capacitance_m2_per_F": 0.02}, "electronic_permittivity": 2.95, "inverse_interface_capacitance_m2_per_F": 2.8, "added_oxide_thickness_A": 0.9}, "bulk_crystal": {"method": "The dielectric response of the film's bulk crystal in r²SCAN+rVV10, along the film's normal, at 0 K and in a fixed cell", "program": "our DFT code", "known_error": "Against measurements, the electronic value was 5% too high on average (41 crystals). The static one was a median of 5% off (43), but up to 60% too high where a mode is soft, and over three times too high in rutile.", "pressure_at_this_lattice_GPa": -0.4, "static_permittivity": 6.71, "electronic_permittivity": 2.95}, "structure": {"about": "As relaxed above. The first 64 atoms are the film's.", "cell_in_the_plane_A": [[4.366, 0.0], [0.0, 4.657]], "symbols": "Be Be O O Be Be O O Be Be O O Be Be O O Be Be O O Be Be O O Be Be O O Be Be O O Be Be O O Be Be O O Be Be O O Be Be O O Be Be O O Be Be O O Be Be O O Be Be O O Hf N Hf N Hf N Hf N Hf N Hf N Hf N Hf N Hf N Hf N", "positions_A": "4.25 0.61 37.03; 2.07 4.05 37.03; 2.75 0.75 37.20; 0.57 3.91 37.20; 0.00 3.09 35.94; 2.19 1.57 35.94; 2.72 3.11 35.91; 0.53 1.55 35.91; 4.37 0.78 34.53; 2.18 3.88 34.53; 2.72 0.78 34.54; 0.53 3.88 34.54; 4.37 3.11 33.20; 2.18 1.55 33.20; 2.72 3.11 33.20; 0.53 1.55 33.20; 4.37 0.78 31.86; 2.18 3.88 31.86; 2.72 0.78 31.86; 0.53 3.88 31.86; 4.37 3.11 30.51; 2.18 1.55 30.51; 2.72 3.11 30.51; 0.53 1.55 30.51; 4.37 0.78 29.17; 2.18 3.88 29.17; 2.72 0.78 29.17; 0.54 3.88 29.17; 4.37 3.11 27.83; 2.18 1.55 27.83; 2.72 3.11 27.83; 0.54 1.55 27.83; 4.37 0.78 26.48; 2.19 3.88 26.48; 2.72 0.78 26.48; 0.54 3.88 26.48; 4.37 3.11 25.14; 2.19 1.55 25.14; 2.72 3.11 25.14; 0.54 1.55 25.14; 4.37 0.78 23.80; 2.19 3.88 23.80; 2.72 0.78 23.80; 0.54 3.88 23.80; 4.37 3.11 22.45; 2.19 1.55 22.45; 2.72 3.11 22.45; 0.54 1.55 22.45; 4.37 0.78 21.11; 2.19 3.88 21.11; 2.72 0.78 21.10; 0.54 3.88 21.10; 4.37 3.10 19.76; 2.19 1.56 19.76; 2.72 3.11 19.77; 0.54 1.55 19.77; 4.37 0.77 18.43; 2.18 3.89 18.43; 2.73 0.77 18.40; 0.55 3.89 18.40; 4.37 3.09 17.08; 2.18 1.57 17.08; 2.74 3.09 17.16; 0.56 1.57 17.16; 0.32 1.17 6.21; 0.32 3.49 6.00; 0.32 3.49 8.37; 0.32 1.17 8.35; 0.32 1.17 10.60; 0.32 3.49 10.64; 0.32 3.50 12.92; 0.32 1.16 12.81; 0.32 1.14 15.05; 0.33 3.52 15.32; 2.50 3.49 6.21; 2.51 1.17 6.00; 2.50 1.17 8.37; 2.50 3.49 8.35; 2.50 3.49 10.60; 2.50 1.17 10.64; 2.50 1.16 12.92; 2.50 3.50 12.81; 2.51 3.52 15.05; 2.52 1.13 15.32"}, "run_times": ["structure search with the learned potential PET-MAD and D3 (84 atoms): 226 s on 16 vCPUs (AMD EPYC).", "r²SCAN+rVV10 relaxation of the stack in our DFT code (84 atoms): 119 s on 16 vCPUs (AMD EPYC).", "r²SCAN+rVV10 gating of the stack with frozen ions in our DFT code (84 atoms): 387 s on 16 vCPUs (Intel Xeon).", "r²SCAN+rVV10 gating of the stack with relaxed ions in our DFT code (84 atoms): 577 s on 16 vCPUs (AMD EPYC).", "r²SCAN+rVV10 dielectric response of the bulk crystal in our DFT code (4 atoms): 13 s on 16 vCPUs (AMD EPYC)."]}